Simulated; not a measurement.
{"formula": "CaYGa4", "space_group": "P6/mmm", "property": "orbital make-up of the electronic states", "method": {"name": "r²SCAN, with Löwdin's projections of the states", "program": "our DFT code", "known_error": "In our tests on 61 crystals, our DFT code and VASP agreed within 0.05 eV on a centre and 1 point on a share nine times in ten, but another choice of orbitals often changes a share by 10 to 60% of itself, and typically moves a centre by 0.1 eV, or by 0.3 for an early metal's d and 0.7 for a metal's p."}, "notes": ["Our DFT code projects the states on free atoms' orbitals, made orthogonal by Löwdin's method, and our own script averages over energy, so counts and shares are approximate.", "A shell's centre is the mean energy of the middle 80% of its filled states, over all its element's atoms, and its marks are the means around their 10% and 90% points. Its count includes its share of the bonds, so a formally empty shell has one too.", "Energies are from the Fermi level, and states are counted down to −17 eV. A shell may have gaps between its marks, so its centre is a mean and needn't be a level. Weight in a distant band can pull a mark far out, and the centre too.", "Densities of states are of both spins, and are converged to about 5%, except beside narrow peaks and in dips. Those at the Fermi level are averaged over about 0.1 eV, so beside a steep edge they take in its tail.", "The rest of the states lies in shells that aren't named, such as most elements' outer s, or in no orbital, as between the atoms. Most metals' empty p shells aren't projected on, so their neighbours' counts and shares take in part of that weight.", "The empty d shell of Ca is projected on for the shares, and not for the counts.", "The d shells of Ca and Y are wide enough to take in part of the neighbours' states, so their weight in the filled states and at the Fermi level can be too high."], "structure": {"cell": {"a": 4.198, "c": 8.594}, "sites": [["Ca", "1a", 0, 0, 0], ["Y", "1b", 0, 0, 0.5], ["Ga", "4h", "1/3", "2/3", 0.2632]], "relaxed_in": "r²SCAN", "starting_structure": "a calculated one from the Open Quantum Materials Database"}, "values": {"filled_shells": {"Y 4d": {"electrons_per_atom": 1.9, "centre_eV": -2.23, "lower_mark_eV": -7.1, "upper_mark_eV": -0.3}, "Ga 4s": {"electrons_per_atom": 1.0, "centre_eV": -7.06, "lower_mark_eV": -9.3, "upper_mark_eV": -3.3}, "Ga 4p": {"electrons_per_atom": 2.5, "centre_eV": -2.63, "lower_mark_eV": -7.1, "upper_mark_eV": -0.6}}, "states_at_the_fermi_level_per_eV_per_atom": 0.24, "mean_states_per_eV_per_atom_in_ranges_from_the_fermi_level": {"−1.5 to 0 eV": 0.51, "−0.3 to 0 eV": 0.3, "0 to 0.3 eV": 0.24, "0 to 1.5 eV": 0.31}, "shares_at_the_fermi_level_percent": {"Ga 4p": 50, "Y 4d": 32, "Ca 3d": 15, "Ga 4s": 2, "the rest": 2}, "states_at_the_fermi_level_per_eV_per_atom_of_its_element": {"Ca 3d": 0.21, "Y 4d": 0.46, "Ga 4s": 0.005, "Ga 4p": 0.18}}, "ground_state": {"method": "r²SCAN", "program": "our DFT code", "energy_above_hull_meV_per_atom": 8, "magnetic_order": "none"}, "notes_on_the_results": {"notes": ["Within 1.5 eV of the Fermi level the density of states, per eV and atom and averaged over about 0.1 eV, is highest (0.63) at −0.70 eV. Within 1.5 eV of the Fermi level it is lowest (0.23) at the upper end of that range.", "The remaining notes are on the crystal's structure and ground state.", "The crystal's relaxation began in space group P-6m2 with 6 atoms in the primitive cell, and ended within 0.03 Å of the higher symmetry of space group P6/mmm."]}, "run_times": {"this_property": ["Our DFT code, r²SCAN single point with density of states, 2 runs (6 atoms, 400 k-points, 2,592-point k-mesh for the density of states): 29 to 41 s each on 4 vCPUs (Intel Xeon).", "Of these, the runs added for the analysis of the shells (methods run: r²SCAN) used 2.7 vCPU-minutes.", "Of these, the runs added for the analysis of the Fermi level (methods run: r²SCAN) used 1.9 vCPU-minutes.", "A calculation may also rest on runs that weren't added for it."]}}